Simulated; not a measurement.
{"material": "amorphous Dy₀.₇Ga₀.₃O₁.₅ on 4H-SiC", "family": "amorphous insulators on GaN and silicon carbide", "design": {"channel": "4H-SiC", "host": "Dy", "guest": "Ga", "share": 0.3, "nitrogen": 0}, "what": "one periodic stack of amorphous Dy₀.₇Ga₀.₃O₁.₅ and 4H-SiC(0001), with two interfaces", "formula": "Dy28Ga12C120H24O72Si120", "method": "Quenched from the melt with the learned potential PET-MAD, and partly relaxed in r²SCAN (our DFT code) with the channel's inner planes held. The barriers use this stack's line-up, HSE06 edges for the channel, and dielectric-dependent PBE0 edges for the vibrating glass. The channel is two mirrored halves, whose backs are capped with hydrogen and face each other across a gap.", "check_against_measurements": {"summary": "Barriers for holes were compared with 18 photoemission values from three groups, mostly of simple oxides on GaN. A change of insulator within one group's values was 0.63 eV off, against 1.03 eV for predicting no change, but among the metal oxides alone it was hardly better than predicting no change. Barriers for electrons failed the same check (1.6 eV off, no better than no change), and oxynitrides, the interface's own dipole and the other properties are unchecked.", "properties": {"barrier for holes": {"bar": "missed, with an error in a change of 0.63 eV, where 0.5 was allowed and predicting no change gives 1.03", "least_change_taken_as_resolved": "0.65 eV"}}, "failed": {"barrier for electrons": "an error in a change of 1.63 eV, against a bar of 0.50 and 1.60 for predicting no change"}}, "known_limit": "Against 12 measured cases on GaN and SiC, ten of this method's conduction edges were within about 0.8 eV, as often high as low. MgO's was about 3 eV too low, and that of an oxide of Al and Ti 1.5 eV too high. So a change in the barrier for electrons between insulators was no better than predicting none. Where our DFT code holds a lanthanide's 4f shell in the core, it uses pslibrary's PAW files with an added f projector. That projector was set by agreement with VASP, so a repeat in VASP isn't wholly independent.", "caveats": ["The learned potential treated Dy as Y. DFT has Dy with its 4f shell in the core, so the edges leave out any 4f levels.", "By our own rule, a cell is partly crystallised if its cations' strongest Bragg peak is over half a perfect crystal's. Glassy ones have 0.15 to 0.4 of it, and some lie between.", "The hybrid's gaps of these glasses can miss those of real films by about 2 eV either way. Silica's is 9.9 eV against a measured 8.9 (Afanas'ev and Stesmans, 2000), and MgO's barriers on GaN are 2.3 eV for holes and 0.1 for electrons, against a measured 1.2 and 2.8 (Supardan and colleagues, 2019)."], "quench_ps": 13.8, "partly_crystallised": false, "strongest_bragg_peak_of_the_cations": 0.191, "barriers_ev": {"electrons": -0.26, "holes": 2.594}, "r2scan_gap_at_one_k_point_ev": 1.913, "largest_force_left_ev_angstrom": 0.034, "structure_from_learned_potential": {"lattice_angstrom": [[9.228, 5.328, 0.0], [-9.228, 5.328, 0.0], [0.0, 0.0, 46.311]], "sites_fractional": [["Si", 0.0018, 0.5059, 0.5903], ["Si", 0.1664, 0.8382, 0.5899], ["Si", 0.0015, 0.0037, 0.5924], ["Si", 0.1676, 0.336, 0.5914], ["Si", 0.3366, 0.6671, 0.589], ["Si", 0.3335, 0.1692, 0.5929], ["Si", 0.5005, 0.5009, 0.5936], ["Si", 0.6691, 0.8336, 0.5915], ["Si", 0.4981, 1.0, 0.5929], ["Si", 0.6652, 0.3294, 0.5924], ["Si", 0.8335, 0.6702, 0.5935], ["Si", 0.83, 0.1641, 0.5916], ["C", 0.1687, 0.6702, 0.5773], ["C", 0.3344, 0.0033, 0.5783], ["C", 0.1679, 0.1694, 0.5784], ["C", 0.3353, 0.4999, 0.5778], ["C", 0.5024, 0.8361, 0.5782], ["C", 0.5006, 0.3347, 0.5792], ["C", 0.6665, 0.6658, 0.5787], ["C", 0.8343, 0.0012, 0.5781], ["C", 0.6646, 0.1642, 0.5782], ["C", 0.8324, 0.5015, 0.5792], ["C", 0.9986, 0.8349, 0.5783], ["C", 0.9985, 0.3351, 0.5788], ["Si", 0.1668, 0.6672, 0.5367], ["Si", 0.3339, 0.0011, 0.5375], ["Si", 0.167, 0.167, 0.5377], ["Si", 0.3342, 0.4995, 0.5372], ["Si", 0.5009, 0.8344, 0.5373], ["Si", 0.4999, 0.3337, 0.538], ["Si", 0.6665, 0.666, 0.5378], ["Si", 0.8335, 0.0001, 0.5374], ["Si", 0.6659, 0.1659, 0.5375], ["Si", 0.8327, 0.5004, 0.5378], ["Si", 0.9991, 0.8335, 0.5375], ["Si", 0.9994, 0.3333, 0.5375], ["C", 0.1667, 0.5, 0.5239], ["C", 0.3333, 0.8333, 0.5239], ["C", 0.1667, 1.0, 0.5239], ["C", 0.3333, 0.3333, 0.5239], ["C", 0.5, 0.6667, 0.5239], ["C", 0.5, 0.1667, 0.5239], ["C", 0.6667, 0.5, 0.5239], ["C", 0.8333, 0.8333, 0.5239], ["C", 0.6667, 1.0, 0.5239], ["C", 0.8333, 0.3333, 0.5239], ["C", 0.0, 0.6667, 0.5239], ["C", 0.0, 0.1667, 0.5239], ["Si", 0.1667, 0.5, 0.483], ["Si", 0.3333, 0.8333, 0.483], ["Si", 0.1667, 1.0, 0.483], ["Si", 0.3333, 0.3333, 0.483], ["Si", 0.5, 0.6667, 0.483], ["Si", 0.5, 0.1667, 0.483], ["Si", 0.6667, 0.5, 0.483], ["Si", 0.8333, 0.8333, 0.483], ["Si", 0.6667, 1.0, 0.483], ["Si", 0.8333, 0.3333, 0.483], ["Si", 0.0, 0.6667, 0.483], ["Si", 0.0, 0.1667, 0.483], ["C", 0.1667, 0.6667, 0.4694], ["C", 0.3333, 0.0, 0.4694], ["C", 0.1667, 0.1667, 0.4694], ["C", 0.3333, 0.5, 0.4694], ["C", 0.5, 0.8333, 0.4694], ["C", 0.5, 0.3333, 0.4694], ["C", 0.6667, 0.6667, 0.4694], ["C", 0.8333, 0.0, 0.4694], ["C", 0.6667, 0.1667, 0.4694], ["C", 0.8333, 0.5, 0.4694], ["C", 0.0, 0.8333, 0.4694], ["C", 0.0, 0.3333, 0.4694], ["Si", 0.1667, 0.6667, 0.4286], ["Si", 0.3333, 0.0, 0.4286], ["Si", 0.1667, 0.1667, 0.4286], ["Si", 0.3333, 0.5, 0.4286], ["Si", 0.5, 0.8333, 0.4286], ["Si", 0.5, 0.3333, 0.4286], ["Si", 0.6667, 0.6667, 0.4286], ["Si", 0.8333, 0.0, 0.4286], ["Si", 0.6667, 0.1667, 0.4286], ["Si", 0.8333, 0.5, 0.4286], ["Si", 0.0, 0.8333, 0.4286], ["Si", 0.0, 0.3333, 0.4286], ["C", 1.0, 0.5, 0.4152], ["C", 0.1667, 0.8333, 0.4152], ["C", 0.0, 0.0, 0.4152], ["C", 0.1667, 0.3333, 0.4152], ["C", 0.3333, 0.6667, 0.4152], ["C", 0.3333, 0.1667, 0.4152], ["C", 0.5, 0.5, 0.4152], ["C", 0.6667, 0.8333, 0.4152], ["C", 0.5, 1.0, 0.4152], ["C", 0.6667, 0.3333, 0.4152], ["C", 0.8333, 0.6667, 0.4152], ["C", 0.8333, 0.1667, 0.4152], ["Si", 1.0, 0.5, 0.3743], ["Si", 0.1667, 0.8333, 0.3743], ["Si", 0.0, 0.0, 0.3743], ["Si", 0.1667, 0.3333, 0.3743], ["Si", 0.3333, 0.6667, 0.3743], ["Si", 0.3333, 0.1667, 0.3743], ["Si", 0.5, 0.5, 0.3743], ["Si", 0.6667, 0.8333, 0.3743], ["Si", 0.5, 1.0, 0.3743], ["Si", 0.6667, 0.3333, 0.3743], ["Si", 0.8333, 0.6667, 0.3743], ["Si", 0.8333, 0.1667, 0.3743], ["C", 0.1667, 0.6667, 0.3607], ["C", 0.3333, 0.0, 0.3607], ["C", 0.1667, 0.1667, 0.3607], ["C", 0.3333, 0.5, 0.3607], ["C", 0.5, 0.8333, 0.3607], ["C", 0.5, 0.3333, 0.3607], ["C", 0.6667, 0.6667, 0.3607], ["C", 0.8333, 0.0, 0.3607], ["C", 0.6667, 0.1667, 0.3607], ["C", 0.8333, 0.5, 0.3607], ["C", 0.0, 0.8333, 0.3607], ["C", 0.0, 0.3333, 0.3607], ["H", 0.1667, 0.6667, 0.3375], ["H", 0.3333, 0.0, 0.3375], ["H", 0.1667, 0.1667, 0.3375], ["H", 0.3333, 0.5, 0.3375], ["H", 0.5, 0.8333, 0.3375], ["H", 0.5, 0.3333, 0.3375], ["H", 0.6667, 0.6667, 0.3375], ["H", 0.8333, 0.0, 0.3375], ["H", 0.6667, 0.1667, 0.3375], ["H", 0.8333, 0.5, 0.3375], ["H", 0.0, 0.8333, 0.3375], ["H", 0.0, 0.3333, 0.3375], ["Si", 0.995, 0.5075, 0.9999], ["Si", 0.1723, 0.8398, 0.9999], ["Si", 0.9972, 0.998, 0.0016], ["Si", 0.1692, 0.3339, 0.0016], ["Si", 0.3267, 0.664, 0.9993], ["Si", 0.3318, 0.1688, 0.0003], ["Si", 0.4994, 0.5027, 0.9976], ["Si", 0.663, 0.8328, 0.9983], ["Si", 0.5048, 0.002, 0.9986], ["Si", 0.6634, 0.3346, 0.9972], ["Si", 0.8303, 0.6669, 0.0012], ["Si", 0.8366, 0.1759, 0.0], ["C", 0.1648, 0.6704, 0.0134], ["C", 0.3381, 0.0041, 0.013], ["C", 0.1638, 0.1647, 0.0144], ["C", 0.334, 0.5014, 0.0135], ["C", 0.4972, 0.8323, 0.0126], ["C", 0.4986, 0.3357, 0.0124], ["C", 0.6647, 0.6686, 0.0131], ["C", 0.831, 0.0019, 0.0125], ["C", 0.6672, 0.1701, 0.0129], ["C", 0.8274, 0.4994, 0.0138], ["C", 0.0008, 0.8336, 0.0138], ["C", 0.0033, 0.341, 0.0134], ["Si", 0.1664, 0.6673, 0.0542], ["Si", 0.3347, 0.0007, 0.0541], ["Si", 0.1663, 0.1663, 0.0549], ["Si", 0.334, 0.5006, 0.0542], ["Si", 0.4995, 0.8331, 0.0537], ["Si", 0.5002, 0.3342, 0.0536], ["Si", 0.6657, 0.6667, 0.054], ["Si", 0.8324, 0.0, 0.054], ["Si", 0.6664, 0.1675, 0.0538], ["Si", 0.8317, 0.4992, 0.0543], ["Si", 0.0003, 0.8331, 0.0546], ["Si", 0.0006, 0.3351, 0.0543], ["C", 0.1667, 0.5, 0.0678], ["C", 0.3333, 0.8333, 0.0678], ["C", 0.1667, 1.0, 0.0678], ["C", 0.3333, 0.3333, 0.0678], ["C", 0.5, 0.6667, 0.0678], ["C", 0.5, 0.1667, 0.0678], ["C", 0.6667, 0.5, 0.0678], ["C", 0.8333, 0.8333, 0.0678], ["C", 0.6667, 1.0, 0.0678], ["C", 0.8333, 0.3333, 0.0678], ["C", 0.0, 0.6667, 0.0678], ["C", 0.0, 0.1667, 0.0678], ["Si", 0.1667, 0.5, 0.1087], ["Si", 0.3333, 0.8333, 0.1087], ["Si", 0.1667, 1.0, 0.1087], ["Si", 0.3333, 0.3333, 0.1087], ["Si", 0.5, 0.6667, 0.1087], ["Si", 0.5, 0.1667, 0.1087], ["Si", 0.6667, 0.5, 0.1087], ["Si", 0.8333, 0.8333, 0.1087], ["Si", 0.6667, 1.0, 0.1087], ["Si", 0.8333, 0.3333, 0.1087], ["Si", 0.0, 0.6667, 0.1087], ["Si", 0.0, 0.1667, 0.1087], ["C", 0.1667, 0.6667, 0.1224], ["C", 0.3333, 0.0, 0.1224], ["C", 0.1667, 0.1667, 0.1224], ["C", 0.3333, 0.5, 0.1224], ["C", 0.5, 0.8333, 0.1224], ["C", 0.5, 0.3333, 0.1224], ["C", 0.6667, 0.6667, 0.1224], ["C", 0.8333, 0.0, 0.1224], ["C", 0.6667, 0.1667, 0.1224], ["C", 0.8333, 0.5, 0.1224], ["C", 0.0, 0.8333, 0.1224], ["C", 0.0, 0.3333, 0.1224], ["Si", 0.1667, 0.6667, 0.1631], ["Si", 0.3333, 0.0, 0.1631], ["Si", 0.1667, 0.1667, 0.1631], ["Si", 0.3333, 0.5, 0.1631], ["Si", 0.5, 0.8333, 0.1631], ["Si", 0.5, 0.3333, 0.1631], ["Si", 0.6667, 0.6667, 0.1631], ["Si", 0.8333, 0.0, 0.1631], ["Si", 0.6667, 0.1667, 0.1631], ["Si", 0.8333, 0.5, 0.1631], ["Si", 0.0, 0.8333, 0.1631], ["Si", 0.0, 0.3333, 0.1631], ["C", 1.0, 0.5, 0.1766], ["C", 0.1667, 0.8333, 0.1766], ["C", 0.0, 0.0, 0.1766], ["C", 0.1667, 0.3333, 0.1766], ["C", 0.3333, 0.6667, 0.1766], ["C", 0.3333, 0.1667, 0.1766], ["C", 0.5, 0.5, 0.1766], ["C", 0.6667, 0.8333, 0.1766], ["C", 0.5, 1.0, 0.1766], ["C", 0.6667, 0.3333, 0.1766], ["C", 0.8333, 0.6667, 0.1766], ["C", 0.8333, 0.1667, 0.1766], ["Si", 1.0, 0.5, 0.2175], ["Si", 0.1667, 0.8333, 0.2175], ["Si", 0.0, 0.0, 0.2175], ["Si", 0.1667, 0.3333, 0.2175], ["Si", 0.3333, 0.6667, 0.2175], ["Si", 0.3333, 0.1667, 0.2175], ["Si", 0.5, 0.5, 0.2175], ["Si", 0.6667, 0.8333, 0.2175], ["Si", 0.5, 1.0, 0.2175], ["Si", 0.6667, 0.3333, 0.2175], ["Si", 0.8333, 0.6667, 0.2175], ["Si", 0.8333, 0.1667, 0.2175], ["C", 0.1667, 0.6667, 0.2311], ["C", 0.3333, 0.0, 0.2311], ["C", 0.1667, 0.1667, 0.2311], ["C", 0.3333, 0.5, 0.2311], ["C", 0.5, 0.8333, 0.2311], ["C", 0.5, 0.3333, 0.2311], ["C", 0.6667, 0.6667, 0.2311], ["C", 0.8333, 0.0, 0.2311], ["C", 0.6667, 0.1667, 0.2311], ["C", 0.8333, 0.5, 0.2311], ["C", 0.0, 0.8333, 0.2311], ["C", 0.0, 0.3333, 0.2311], ["H", 0.1667, 0.6667, 0.2542], ["H", 0.3333, 0.0, 0.2542], ["H", 0.1667, 0.1667, 0.2542], ["H", 0.3333, 0.5, 0.2542], ["H", 0.5, 0.8333, 0.2542], ["H", 0.5, 0.3333, 0.2542], ["H", 0.6667, 0.6667, 0.2542], ["H", 0.8333, 0.0, 0.2542], ["H", 0.6667, 0.1667, 0.2542], ["H", 0.8333, 0.5, 0.2542], ["H", 0.0, 0.8333, 0.2542], ["H", 0.0, 0.3333, 0.2542], ["O", 0.0786, 0.078, 0.8547], ["O", 0.9339, 0.545, 0.8473], ["O", 0.9197, 0.9014, 0.715], ["Ga", 0.1417, 0.1532, 0.9456], ["O", 0.668, 0.6638, 0.6804], ["O", 0.6446, 0.5619, 0.8223], ["O", 0.3136, 0.1639, 0.9649], ["Dy", 0.6548, 0.12, 0.6629], ["O", 0.0892, 0.4309, 0.7387], ["O", 0.1906, 0.8718, 0.8369], ["O", 0.5435, 0.9979, 0.8461], ["O", 0.3264, 0.4732, 0.7799], ["Dy", 0.238, 0.6415, 0.7139], ["O", 0.8324, 0.0556, 0.8074], ["O", 0.1792, 0.8582, 0.9641], ["O", 0.4825, 0.0652, 0.6941], ["O", 0.8315, 0.6744, 0.6291], ["O", 0.0205, 0.5282, 0.6269], ["O", 0.4961, 0.5006, 0.6295], ["Ga", 0.2834, 0.2886, 0.7678], ["O", 0.0002, 0.9867, 0.9648], ["Dy", 0.803, 0.5103, 0.9304], ["Dy", 0.1767, 0.9634, 0.796], ["O", 0.8253, 0.1629, 0.6273], ["O", 0.2806, 0.7678, 0.674], ["Ga", 0.1739, 0.5114, 0.7744], ["Dy", 0.5224, 0.5162, 0.717], ["O", 0.3206, 0.9172, 0.8952], ["O", 0.0738, 0.2602, 0.6828], ["Dy", 0.6535, 0.4268, 0.7815], ["Dy", 0.9426, 0.7273, 0.744], ["O", 0.0206, 0.6184, 0.7156], ["Ga", 0.0368, 0.256, 0.7206], ["O", 0.5019, 0.5157, 0.9626], ["Dy", 0.4991, 0.7055, 0.6595], ["O", 0.8388, 0.6768, 0.9656], ["Dy", 0.9845, 0.3383, 0.6519], ["O", 0.4022, 0.9866, 0.7943], ["Dy", 0.7271, 0.025, 0.9344], ["O", 0.2735, 0.7005, 0.7623], ["O", 0.8082, 0.3472, 0.6801], ["Ga", 0.3609, 0.8743, 0.8296], ["Dy", 0.7933, 0.8349, 0.8147], ["O", 0.5165, 0.0059, 0.963], ["Dy", 0.7236, 0.9348, 0.7233], ["O", 0.9661, 0.7518, 0.9128], ["Dy", 0.3129, 0.9978, 0.66], ["O", 0.2523, 0.4033, 0.8484], ["O", 0.3299, 0.1667, 0.6283], ["Dy", 0.4574, 0.0901, 0.7402], ["O", 0.5662, 0.7711, 0.7981], ["O", 0.8494, 0.1944, 0.9651], ["O", 0.7203, 0.5491, 0.7392], ["Dy", 0.0968, 0.9035, 0.8768], ["O", 0.1649, 0.3432, 0.6266], ["O", 0.3062, 0.6471, 0.9644], ["O", 0.9808, 0.5167, 0.9649], ["Ga", 0.1879, 0.6864, 0.6406], ["Dy", 0.4268, 0.5649, 0.824], ["Dy", 0.7701, 0.2974, 0.8718], ["O", 0.686, 0.9382, 0.6783], ["O", 0.9458, 0.8392, 0.7846], ["Dy", 0.051, 0.3958, 0.939], ["O", 0.8681, 0.7814, 0.8544], ["O", 0.1932, 0.0752, 0.6834], ["O", 0.237, 0.4864, 0.9065], ["O", 0.3204, 0.6885, 0.8381], ["Dy", 0.3997, 0.0682, 0.9327], ["O", 0.51, 0.7156, 0.7307], ["Ga", 0.7757, 0.5858, 0.8551], ["O", 0.4905, 0.9988, 0.6286], ["Dy", 0.2883, 0.3051, 0.6619], ["O", 0.4498, 0.3127, 0.7525], ["O", 0.6939, 0.4564, 0.8847], ["O", 0.9996, 0.0025, 0.6271], ["Ga", 0.0061, 0.8231, 0.9487], ["Dy", 0.8492, 0.8677, 0.6587], ["Ga", 0.119, 0.0294, 0.7192], ["O", 0.5764, 0.9708, 0.7538], ["O", 0.9286, 0.4337, 0.9055], ["Dy", 0.0452, 0.2144, 0.8237], ["O", 0.147, 0.195, 0.7389], ["Dy", 0.6825, 0.4795, 0.6578], ["O", 0.6656, 0.2517, 0.7597], ["Ga", 0.4732, 0.7788, 0.7657], ["O", 0.1684, 0.835, 0.6258], ["O", 0.2071, 0.1768, 0.7989], ["Ga", 0.9142, 0.4658, 0.8113], ["Ga", 0.5003, 0.945, 0.8849], ["O", 0.8992, 0.5369, 0.7763], ["O", 0.2007, 0.9555, 0.7446], ["O", 0.5619, 0.837, 0.9048], ["Dy", 0.1348, 0.5271, 0.867], ["O", 0.6655, 0.3172, 0.6274], ["O", 0.9964, 0.1698, 0.9209], ["Dy", 0.8481, 0.3903, 0.7283], ["O", 0.9726, 0.2929, 0.8614], ["O", 0.8437, 0.1714, 0.7259], ["Dy", 0.1575, 0.2493, 0.886], ["O", 0.0587, 0.4231, 0.8048], ["O", 0.2166, 0.1078, 0.9122], ["Dy", 0.4503, 0.644, 0.9342], ["O", 0.4921, 0.3591, 0.6844], ["O", 0.3381, 0.5255, 0.6875], ["O", 0.6557, 0.8336, 0.9627], ["O", 0.7279, 0.3095, 0.8187], ["O", 0.3337, 0.6649, 0.6246], ["O", 0.6236, 0.1252, 0.9045], ["Dy", 0.6505, 0.0909, 0.7987], ["O", 0.1736, 0.3195, 0.9661], ["O", 0.6611, 0.3407, 0.9621], ["O", 0.6714, 0.8283, 0.6266]]}, "structure_after_r2scan": {"lattice_angstrom": [[9.228, 5.328, 0.0], [-9.228, 5.328, 0.0], [0.0, 0.0, 46.311]], "sites_fractional": [["Si", 0.0014, 0.504, 0.5904], ["Si", 0.1664, 0.8364, 0.5902], ["Si", 0.0013, 0.0017, 0.5925], ["Si", 0.1676, 0.3341, 0.5915], ["Si", 0.3365, 0.6655, 0.5894], ["Si", 0.3331, 0.1667, 0.5929], ["Si", 0.5003, 0.4988, 0.5935], ["Si", 0.6694, 0.8317, 0.5916], ["Si", 0.4988, 0.9987, 0.5929], ["Si", 0.6653, 0.3274, 0.5921], ["Si", 0.8331, 0.6673, 0.5935], ["Si", 0.8296, 0.162, 0.5915], ["C", 0.1687, 0.6687, 0.5775], ["C", 0.3343, 0.0013, 0.5785], ["C", 0.1676, 0.1676, 0.5786], ["C", 0.335, 0.4987, 0.5779], ["C", 0.5024, 0.8343, 0.5785], ["C", 0.5003, 0.3328, 0.5792], ["C", 0.6666, 0.6641, 0.5787], ["C", 0.8341, 0.9994, 0.5782], ["C", 0.6649, 0.1627, 0.5781], ["C", 0.8326, 0.4998, 0.5792], ["C", 0.9987, 0.833, 0.5786], ["C", 0.9985, 0.3335, 0.579], ["Si", 0.1669, 0.667, 0.5368], ["Si", 0.3339, 0.0008, 0.5375], ["Si", 0.167, 0.1667, 0.5377], ["Si", 0.3342, 0.4993, 0.5373], ["Si", 0.501, 0.8341, 0.5374], ["Si", 0.4998, 0.3334, 0.538], ["Si", 0.6666, 0.6657, 0.5378], ["Si", 0.8334, 0.9997, 0.5375], ["Si", 0.6658, 0.1654, 0.5375], ["Si", 0.8328, 0.5001, 0.5378], ["Si", 0.9991, 0.8332, 0.5376], ["Si", 0.9993, 0.333, 0.5375], ["C", 0.1667, 0.5, 0.5239], ["C", 0.3333, 0.8333, 0.5239], ["C", 0.1667, 1.0, 0.5239], ["C", 0.3333, 0.3333, 0.5239], ["C", 0.5, 0.6667, 0.5239], ["C", 0.5, 0.1667, 0.5239], ["C", 0.6667, 0.5, 0.5239], ["C", 0.8333, 0.8333, 0.5239], ["C", 0.6667, 1.0, 0.5239], ["C", 0.8333, 0.3333, 0.5239], ["C", 0.0, 0.6667, 0.5239], ["C", 0.0, 0.1667, 0.5239], ["Si", 0.1667, 0.5, 0.483], ["Si", 0.3333, 0.8333, 0.483], ["Si", 0.1667, 1.0, 0.483], ["Si", 0.3333, 0.3333, 0.483], ["Si", 0.5, 0.6667, 0.483], ["Si", 0.5, 0.1667, 0.483], ["Si", 0.6667, 0.5, 0.483], ["Si", 0.8333, 0.8333, 0.483], ["Si", 0.6667, 1.0, 0.483], ["Si", 0.8333, 0.3333, 0.483], ["Si", 0.0, 0.6667, 0.483], ["Si", 0.0, 0.1667, 0.483], ["C", 0.1667, 0.6667, 0.4694], ["C", 0.3333, 0.0, 0.4694], ["C", 0.1667, 0.1667, 0.4694], ["C", 0.3333, 0.5, 0.4694], ["C", 0.5, 0.8333, 0.4694], ["C", 0.5, 0.3333, 0.4694], ["C", 0.6667, 0.6667, 0.4694], ["C", 0.8333, 0.0, 0.4694], ["C", 0.6667, 0.1667, 0.4694], ["C", 0.8333, 0.5, 0.4694], ["C", 0.0, 0.8333, 0.4694], ["C", 0.0, 0.3333, 0.4694], ["Si", 0.1667, 0.6667, 0.4286], ["Si", 0.3333, 0.0, 0.4286], ["Si", 0.1667, 0.1667, 0.4286], ["Si", 0.3333, 0.5, 0.4286], ["Si", 0.5, 0.8333, 0.4286], ["Si", 0.5, 0.3333, 0.4286], ["Si", 0.6667, 0.6667, 0.4286], ["Si", 0.8333, 0.0, 0.4286], ["Si", 0.6667, 0.1667, 0.4286], ["Si", 0.8333, 0.5, 0.4286], ["Si", 0.0, 0.8333, 0.4286], ["Si", 0.0, 0.3333, 0.4286], ["C", 1.0, 0.5, 0.4152], ["C", 0.1667, 0.8333, 0.4152], ["C", 0.0, 0.0, 0.4152], ["C", 0.1667, 0.3333, 0.4152], ["C", 0.3333, 0.6667, 0.4152], ["C", 0.3333, 0.1667, 0.4152], ["C", 0.5, 0.5, 0.4152], ["C", 0.6667, 0.8333, 0.4152], ["C", 0.5, 1.0, 0.4152], ["C", 0.6667, 0.3333, 0.4152], ["C", 0.8333, 0.6667, 0.4152], ["C", 0.8333, 0.1667, 0.4152], ["Si", 1.0, 0.5, 0.3743], ["Si", 0.1667, 0.8333, 0.3743], ["Si", 0.0, 0.0, 0.3743], ["Si", 0.1667, 0.3333, 0.3743], ["Si", 0.3333, 0.6667, 0.3743], ["Si", 0.3333, 0.1667, 0.3743], ["Si", 0.5, 0.5, 0.3743], ["Si", 0.6667, 0.8333, 0.3743], ["Si", 0.5, 1.0, 0.3743], ["Si", 0.6667, 0.3333, 0.3743], ["Si", 0.8333, 0.6667, 0.3743], ["Si", 0.8333, 0.1667, 0.3743], ["C", 0.1667, 0.6667, 0.3607], ["C", 0.3333, 0.0, 0.3607], ["C", 0.1667, 0.1667, 0.3607], ["C", 0.3333, 0.5, 0.3607], ["C", 0.5, 0.8333, 0.3607], ["C", 0.5, 0.3333, 0.3607], ["C", 0.6667, 0.6667, 0.3607], ["C", 0.8333, 0.0, 0.3607], ["C", 0.6667, 0.1667, 0.3607], ["C", 0.8333, 0.5, 0.3607], ["C", 0.0, 0.8333, 0.3607], ["C", 0.0, 0.3333, 0.3607], ["H", 0.1667, 0.6667, 0.3375], ["H", 0.3333, 0.0, 0.3375], ["H", 0.1667, 0.1667, 0.3375], ["H", 0.3333, 0.5, 0.3375], ["H", 0.5, 0.8333, 0.3375], ["H", 0.5, 0.3333, 0.3375], ["H", 0.6667, 0.6667, 0.3375], ["H", 0.8333, 0.0, 0.3375], ["H", 0.6667, 0.1667, 0.3375], ["H", 0.8333, 0.5, 0.3375], ["H", 0.0, 0.8333, 0.3375], ["H", 0.0, 0.3333, 0.3375], ["Si", 0.9952, 0.5051, 0.9999], ["Si", 0.1721, 0.8375, 0.0], ["Si", 0.9966, 0.9955, 0.0018], ["Si", 0.1695, 0.3315, 0.0016], ["Si", 0.3269, 0.6621, 0.9995], ["Si", 0.3322, 0.1672, 0.0003], ["Si", 0.4998, 0.5007, 0.9979], ["Si", 0.6625, 0.8303, 0.9986], ["Si", 0.5053, 0.0001, 0.9991], ["Si", 0.6639, 0.3329, 0.9977], ["Si", 0.8302, 0.6645, 0.0013], ["Si", 0.8364, 0.1736, 0.0001], ["C", 0.1648, 0.6685, 0.0133], ["C", 0.338, 0.0024, 0.0129], ["C", 0.1639, 0.1626, 0.0144], ["C", 0.3339, 0.4996, 0.0135], ["C", 0.497, 0.8303, 0.0128], ["C", 0.4986, 0.3338, 0.0124], ["C", 0.6653, 0.6669, 0.0131], ["C", 0.831, 0.0001, 0.0125], ["C", 0.6676, 0.1685, 0.013], ["C", 0.8283, 0.4981, 0.0139], ["C", 0.0007, 0.8317, 0.0138], ["C", 0.0036, 0.3389, 0.0132], ["Si", 0.1663, 0.667, 0.0542], ["Si", 0.3347, 0.0004, 0.0541], ["Si", 0.1663, 0.1659, 0.0548], ["Si", 0.3339, 0.5002, 0.0541], ["Si", 0.4994, 0.8326, 0.0538], ["Si", 0.5001, 0.3337, 0.0536], ["Si", 0.6657, 0.6664, 0.054], ["Si", 0.8323, 0.9997, 0.054], ["Si", 0.6665, 0.1672, 0.0538], ["Si", 0.8318, 0.499, 0.0543], ["Si", 0.0003, 0.8327, 0.0546], ["Si", 0.0007, 0.3349, 0.0542], ["C", 0.1667, 0.5, 0.0678], ["C", 0.3333, 0.8333, 0.0678], ["C", 0.1667, 1.0, 0.0678], ["C", 0.3333, 0.3333, 0.0678], ["C", 0.5, 0.6667, 0.0678], ["C", 0.5, 0.1667, 0.0678], ["C", 0.6667, 0.5, 0.0678], ["C", 0.8333, 0.8333, 0.0678], ["C", 0.6667, 1.0, 0.0678], ["C", 0.8333, 0.3333, 0.0678], ["C", 0.0, 0.6667, 0.0678], ["C", 0.0, 0.1667, 0.0678], ["Si", 0.1667, 0.5, 0.1087], ["Si", 0.3333, 0.8333, 0.1087], ["Si", 0.1667, 1.0, 0.1087], ["Si", 0.3333, 0.3333, 0.1087], ["Si", 0.5, 0.6667, 0.1087], ["Si", 0.5, 0.1667, 0.1087], ["Si", 0.6667, 0.5, 0.1087], ["Si", 0.8333, 0.8333, 0.1087], ["Si", 0.6667, 1.0, 0.1087], ["Si", 0.8333, 0.3333, 0.1087], ["Si", 0.0, 0.6667, 0.1087], ["Si", 0.0, 0.1667, 0.1087], ["C", 0.1667, 0.6667, 0.1224], ["C", 0.3333, 0.0, 0.1224], ["C", 0.1667, 0.1667, 0.1224], ["C", 0.3333, 0.5, 0.1224], ["C", 0.5, 0.8333, 0.1224], ["C", 0.5, 0.3333, 0.1224], ["C", 0.6667, 0.6667, 0.1224], ["C", 0.8333, 0.0, 0.1224], ["C", 0.6667, 0.1667, 0.1224], ["C", 0.8333, 0.5, 0.1224], ["C", 0.0, 0.8333, 0.1224], ["C", 0.0, 0.3333, 0.1224], ["Si", 0.1667, 0.6667, 0.1631], ["Si", 0.3333, 0.0, 0.1631], ["Si", 0.1667, 0.1667, 0.1631], ["Si", 0.3333, 0.5, 0.1631], ["Si", 0.5, 0.8333, 0.1631], ["Si", 0.5, 0.3333, 0.1631], ["Si", 0.6667, 0.6667, 0.1631], ["Si", 0.8333, 0.0, 0.1631], ["Si", 0.6667, 0.1667, 0.1631], ["Si", 0.8333, 0.5, 0.1631], ["Si", 0.0, 0.8333, 0.1631], ["Si", 0.0, 0.3333, 0.1631], ["C", 1.0, 0.5, 0.1766], ["C", 0.1667, 0.8333, 0.1766], ["C", 0.0, 0.0, 0.1766], ["C", 0.1667, 0.3333, 0.1766], ["C", 0.3333, 0.6667, 0.1766], ["C", 0.3333, 0.1667, 0.1766], ["C", 0.5, 0.5, 0.1766], ["C", 0.6667, 0.8333, 0.1766], ["C", 0.5, 1.0, 0.1766], ["C", 0.6667, 0.3333, 0.1766], ["C", 0.8333, 0.6667, 0.1766], ["C", 0.8333, 0.1667, 0.1766], ["Si", 1.0, 0.5, 0.2175], ["Si", 0.1667, 0.8333, 0.2175], ["Si", 0.0, 0.0, 0.2175], ["Si", 0.1667, 0.3333, 0.2175], ["Si", 0.3333, 0.6667, 0.2175], ["Si", 0.3333, 0.1667, 0.2175], ["Si", 0.5, 0.5, 0.2175], ["Si", 0.6667, 0.8333, 0.2175], ["Si", 0.5, 1.0, 0.2175], ["Si", 0.6667, 0.3333, 0.2175], ["Si", 0.8333, 0.6667, 0.2175], ["Si", 0.8333, 0.1667, 0.2175], ["C", 0.1667, 0.6667, 0.2311], ["C", 0.3333, 0.0, 0.2311], ["C", 0.1667, 0.1667, 0.2311], ["C", 0.3333, 0.5, 0.2311], ["C", 0.5, 0.8333, 0.2311], ["C", 0.5, 0.3333, 0.2311], ["C", 0.6667, 0.6667, 0.2311], ["C", 0.8333, 0.0, 0.2311], ["C", 0.6667, 0.1667, 0.2311], ["C", 0.8333, 0.5, 0.2311], ["C", 0.0, 0.8333, 0.2311], ["C", 0.0, 0.3333, 0.2311], ["H", 0.1667, 0.6667, 0.2542], ["H", 0.3333, 0.0, 0.2542], ["H", 0.1667, 0.1667, 0.2542], ["H", 0.3333, 0.5, 0.2542], ["H", 0.5, 0.8333, 0.2542], ["H", 0.5, 0.3333, 0.2542], ["H", 0.6667, 0.6667, 0.2542], ["H", 0.8333, 0.0, 0.2542], ["H", 0.6667, 0.1667, 0.2542], ["H", 0.8333, 0.5, 0.2542], ["H", 0.0, 0.8333, 0.2542], ["H", 0.0, 0.3333, 0.2542], ["O", 0.075, 0.0636, 0.855], ["O", 0.9328, 0.5293, 0.8471], ["O", 0.9191, 0.8825, 0.7153], ["Ga", 0.1415, 0.1473, 0.9461], ["O", 0.6673, 0.6483, 0.681], ["O", 0.6436, 0.545, 0.8222], ["O", 0.3135, 0.1591, 0.9647], ["Dy", 0.6557, 0.1022, 0.6636], ["O", 0.0859, 0.4121, 0.7384], ["O", 0.1872, 0.8546, 0.8365], ["O", 0.5379, 0.9798, 0.8456], ["O", 0.3217, 0.4517, 0.7802], ["Dy", 0.2365, 0.6246, 0.7135], ["O", 0.8305, 0.0388, 0.8076], ["O", 0.1793, 0.8553, 0.9639], ["O", 0.4825, 0.0512, 0.6948], ["O", 0.83, 0.6683, 0.6294], ["O", 0.0192, 0.5244, 0.6272], ["O", 0.4964, 0.4987, 0.6296], ["Ga", 0.2807, 0.2682, 0.7677], ["O", 0.9991, 0.9819, 0.965], ["Dy", 0.804, 0.5022, 0.9311], ["Dy", 0.1722, 0.9435, 0.7955], ["O", 0.8243, 0.1584, 0.6273], ["O", 0.269, 0.7571, 0.6751], ["Ga", 0.1714, 0.4923, 0.7738], ["Dy", 0.5212, 0.4975, 0.7166], ["O", 0.3163, 0.9035, 0.8947], ["O", 0.0695, 0.2492, 0.6824], ["Dy", 0.6522, 0.4084, 0.7813], ["Dy", 0.9384, 0.7069, 0.7436], ["O", 0.0181, 0.598, 0.7158], ["Ga", 0.033, 0.2373, 0.7203], ["O", 0.502, 0.5121, 0.9629], ["Dy", 0.5, 0.6856, 0.6585], ["O", 0.839, 0.6716, 0.9656], ["Dy", 0.983, 0.3329, 0.6517], ["O", 0.3986, 0.9666, 0.7937], ["Dy", 0.7245, 0.0188, 0.9351], ["O", 0.274, 0.6816, 0.7619], ["O", 0.8043, 0.3329, 0.6802], ["Ga", 0.3564, 0.8556, 0.8292], ["Dy", 0.791, 0.8184, 0.815], ["O", 0.5177, 0.0023, 0.9634], ["Dy", 0.7236, 0.9147, 0.7234], ["O", 0.9656, 0.7446, 0.9131], ["Dy", 0.3172, 0.994, 0.6599], ["O", 0.2492, 0.3885, 0.8487], ["O", 0.3289, 0.1615, 0.6283], ["Dy", 0.4557, 0.0684, 0.7411], ["O", 0.5651, 0.7533, 0.7982], ["O", 0.8492, 0.1907, 0.9651], ["O", 0.7197, 0.5226, 0.7379], ["Dy", 0.0952, 0.8901, 0.8769], ["O", 0.1654, 0.3406, 0.6268], ["O", 0.3068, 0.6447, 0.9645], ["O", 0.9814, 0.5124, 0.9647], ["Ga", 0.1864, 0.6828, 0.6407], ["Dy", 0.4239, 0.5461, 0.8237], ["Dy", 0.7703, 0.2874, 0.8725], ["O", 0.6835, 0.92, 0.6788], ["O", 0.9406, 0.8191, 0.7843], ["Dy", 0.0497, 0.3879, 0.9393], ["O", 0.8678, 0.7669, 0.8544], ["O", 0.189, 0.0623, 0.6833], ["O", 0.2346, 0.4755, 0.9065], ["O", 0.3173, 0.6699, 0.837], ["Dy", 0.3833, 0.0431, 0.9341], ["O", 0.515, 0.6968, 0.7316], ["Ga", 0.7757, 0.5717, 0.8549], ["O", 0.493, 0.997, 0.6288], ["Dy", 0.282, 0.2918, 0.6615], ["O", 0.4483, 0.2941, 0.7528], ["O", 0.6949, 0.446, 0.8849], ["O", 0.9991, 0.0003, 0.6274], ["Ga", 0.0037, 0.8183, 0.9487], ["Dy", 0.8498, 0.8566, 0.6579], ["Ga", 0.1183, 0.0114, 0.7192], ["O", 0.5762, 0.9522, 0.7539], ["O", 0.9289, 0.4242, 0.9052], ["Dy", 0.044, 0.1989, 0.8239], ["O", 0.144, 0.1768, 0.7387], ["Dy", 0.6855, 0.4672, 0.6583], ["O", 0.6635, 0.2317, 0.7607], ["Ga", 0.4735, 0.7607, 0.7657], ["O", 0.1696, 0.8328, 0.6262], ["O", 0.2045, 0.157, 0.799], ["Ga", 0.9125, 0.4483, 0.8113], ["Ga", 0.4989, 0.9358, 0.8849], ["O", 0.896, 0.5191, 0.7762], ["O", 0.1995, 0.9377, 0.7447], ["O", 0.5595, 0.8281, 0.905], ["Dy", 0.1342, 0.512, 0.867], ["O", 0.6659, 0.3137, 0.6269], ["O", 0.9948, 0.1623, 0.9213], ["Dy", 0.8435, 0.3715, 0.7283], ["O", 0.9718, 0.2783, 0.8615], ["O", 0.8395, 0.1521, 0.7256], ["Dy", 0.1536, 0.2357, 0.8865], ["O", 0.0565, 0.4059, 0.8044], ["O", 0.2078, 0.0901, 0.9126], ["Dy", 0.4477, 0.636, 0.9346], ["O", 0.4882, 0.3439, 0.6831], ["O", 0.337, 0.5118, 0.6878], ["O", 0.6538, 0.8293, 0.963], ["O", 0.7264, 0.2923, 0.8189], ["O", 0.3339, 0.6632, 0.6251], ["O", 0.6215, 0.115, 0.9042], ["Dy", 0.6481, 0.0731, 0.7992], ["O", 0.1743, 0.3151, 0.9661], ["O", 0.6642, 0.3389, 0.9626], ["O", 0.673, 0.8249, 0.6268]]}, "definitions": "The barrier for holes is the channel's valence edge less the insulator's, and that for electrons is the insulator's conduction edge less the channel's. By our own rule, the glass's valence edge passes over one filled level for every 20 anions, which in oxides usually puts it 0.2 to 0.7 eV under the highest, and with nitrogen can put it further. Its conduction edge passes over up to as many empty levels that are spread over fewer than ten atoms.", "run_times": ["r²SCAN and HSE06 on the channel's crystal in our DFT code (8 atoms): 8 s on 16 vCPUs (Intel Xeon).", "melt, quench and vibrations of the glass with PET-MAD, 6 runs (100 atoms): 1,215 to 1,821 s each on 4 vCPUs (AMD EPYC, Intel Xeon).", "r²SCAN relaxation of the glass in our DFT code, 6 runs (100 atoms): 254 to 564 s each on 16 vCPUs (AMD EPYC, Intel Xeon).", "levels of the glass in our DFT code, once with HSE06 and twice with dielectric-dependent PBE0, 6 runs (100 atoms): 234 to 419 s each on 16 vCPUs (AMD EPYC).", "melt and quench of the insulator on the channel with PET-MAD, 10 runs (280 atoms): 932 to 1,899 s each on 16 vCPUs (AMD EPYC).", "r²SCAN relaxation of the stack in our DFT code, 10 runs (376 atoms): 204 to 371 s each on 16 vCPUs (AMD EPYC)."]}